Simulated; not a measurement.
{"formula": "La2Ni4AsP3", "space_group": "P-4m2", "property": "plasma frequency and Fermi velocity", "method": {"name": "r²SCAN", "program": "The DFT code and BoltzTraP2 26.3.1", "known_error": "In our tests on 28 metals, its plasma frequencies missed the measured ones by 13% in the median and were mostly too high, most of all in the magnets Fe and FeSn, at 1.7 and 2.6 times the measured."}, "notes": ["BoltzTraP2 interpolated the bands from 798 irreducible k-points. The sums over the Fermi surface are at 300 K, without spin–orbit coupling. The plasma frequency is Drude's, unscreened. All electrons are taken to have one mean free path λ, which isn't calculated. Correlations that make electrons heavier are left out."], "structure": {"cell": {"a": 4.131, "c": 9.255}, "sites": [["La", "2g", 0, 0.5, 0.2457], ["Ni", "1a", 0, 0, 0], ["Ni", "1b", 0.5, 0.5, 0], ["Ni", "2g", 0, 0.5, 0.618], ["As", "1c", 0.5, 0.5, 0.5], ["P", "1d", 0, 0, 0.5], ["P", "2g", 0, 0.5, 0.8746]], "relaxed_in": "r²SCAN", "starting_structure": "a calculated one from the Alexandria database"}, "values": {"plasma_frequency_eV": 3.66, "rms_fermi_velocity_1e5_m_per_s": 4.7, "resistivity_times_mean_free_path_1e-16_ohm_m2": 18.3, "lowest_plasma_frequency_eV": 2.6, "highest_plasma_frequency_eV": 4.09, "resistivity_times_mean_free_path_along_best_axis_1e-16_ohm_m2": 14.4, "resistivity_times_mean_free_path_along_worst_axis_1e-16_ohm_m2": 40.6}, "ground_state": {"method": "r²SCAN", "program": "dft", "energy_above_hull_meV_per_atom": 63, "magnetic_order": "none"}, "notes_on_the_results": {"notes": ["The plasma frequency is 4.09 eV in the ab plane and 2.60 along c, with a root mean square of 3.66. On their own k-mesh, these sums have 0.37 states per eV and atom at the Fermi level.", "The resistivity times λ is 14.4 × 10⁻¹⁶ Ω m² in the ab plane and 40.6 along c, with a harmonic mean of 18.3."]}, "run_times": {"this_property": ["r²SCAN single point with band energies (10 atoms, 294 k-points, bands at 60 k-points): 27 s on 4 vCPUs (AMD EPYC).", "r²SCAN single point with band energies, 6 runs (10 atoms, 294 k-points): from 12 s (bands at 126 k-points) to 30 s (bands at 798 k-points) on 16 vCPUs (AMD EPYC), summing to 2.2 min.", "BoltzTraP2, band interpolation and Boltzmann transport, 4 runs (10 atoms): from 3 s (6 bands, 126 irreducible k-points) to 8 s (7 bands, 798 irreducible k-points) on 4 vCPUs, summing to 19 s.", "Together these used 38 vCPU-minutes."]}}